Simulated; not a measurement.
{"formula": "BaTiCuAs2", "space_group": "I-4m2", "property": "magnetic moments under pressure", "method": {"name": "r²SCAN, from cells of slightly less and more volume with the shape and atoms relaxed, at 0 K", "program": "dft", "known_error": "In our tests of r²SCAN on three strongly magnetic metals, the net moment's fall with pressure was within 12% of the measured one in two of them, but three times too small in YFe₂, and in 29 crystals whose d ln m/d ln V was 1 or more, another meta-GGA found no magnetic order in half, and typically differed by a factor of two in the rest."}, "notes": ["The remaining notes are on the crystal's structure and ground state.", "r²SCAN can give a metal moments that are too large, or that the real one lacks, and can choose the wrong order."], "caution": "The crystal's structure or ground state is in some doubt; see the notes after the results.", "structure": {"cell": {"a": 4.083, "c": 13.544}, "sites": [["Ba", "2a", 0, 0, 0], ["Ti", "2c", 0, 0.5, 0.25], ["Cu", "2d", 0, 0.5, 0.75], ["As", "4e", 0, 0, 0.3575]], "relaxed_in": "r²SCAN", "starting_structure": "a calculated one from the Alexandria database"}, "values": {"log_moment_slope_with_log_volume": 2.09, "hydrostatic_bulk_modulus_GPa": 61.3}, "ground_state": {"method": "r²SCAN", "program": "dft", "energy_above_hull_meV_per_atom": 0, "magnetic_order": "ferromagnetic", "kind_of_order_is_decided_in_this_method": false}, "notes_on_the_results": {"notes": ["With 2% less and more volume (steps of 0.02 in ln V), and the shape and atoms relaxed, in the same magnetic order, the pressure changes by +1.28 and −1.17 GPa, which is a bulk modulus of 61.3 GPa. Each 1% of volume changes a by 0.30% and c by 0.39%.", "The integral of the spin density's size, which is 0.21 μB per atom, changes by −4.28% when squeezed and by +4.07% when stretched, so d ln m/d ln V is 2.09. The net moment changes by −0.030 and +0.027 μB per formula unit.", "The remaining notes are on the crystal's structure and ground state.", "The magnetic order is undecided, since the lowest states are too close to rank with confidence."]}, "run_times": {"this_property": ["r²SCAN relaxation in a fixed cell, 5 runs (5 atoms, 800 k-points, spin-polarised): from 10 s (1 step) to 43 s (3 steps) on 16 vCPUs, summing to 1.7 min."]}}